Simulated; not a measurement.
{"formula": "CdTe", "space_group": "P6_422", "property": "point defect", "of": {"defect": "Sb on Te's site"}, "method": {"name": "r²SCAN+rVV10 supercell at one k-point, searched from several starting structures in PBEsol, corrected for its size, and set against HSE06's band edges", "program": "VASP 6.6.1, with our DFT code for the band edges and the permittivity, and pydefect 0.10.1 for the correction", "known_error": "Twenty-four acceptors' levels were 0.26 eV from measured ones on average, and mostly too deep; formation energies were 0.5 eV off for Schottky and Frenkel pairs, nearly all in halides, and a like calculation of neutral oxygen vacancies was 0.8 eV off."}, "notes": ["Charges from +1 to −1 were calculated, in a supercell of 54 atoms whose images lie 13.0 Å apart. There, at one mean-value k-point, away from Γ, VASP relaxed nine defect structures with PBEsol, and then, with r²SCAN+rVV10, the best at each charge that the defect held. A relaxation stops, often at its first step in the second functional, once it is predicted to gain under 4 meV more in the first or 8 meV in the second, and that gain is counted. One that runs out of steps may have up to 50 meV left. The size correction (after Kumagai and Oba) uses a static permittivity of 17.2 to 17.9 by axis.", "Only the nearest neighbours are listed, so longer bonds may be left out.", "The remaining notes are on the crystal's structure and ground state.", "A real form can lie above another if it is made at high pressure or temperature. DFT can also misrank two forms, as r²SCAN puts rutile above anatase, and hcp Co above bcc.", "Without spin–orbit coupling, a narrow gap in r²SCAN+rVV10 of a compound of Sb, Te, Hg or Tl can be too wide as well as too narrow."], "caution": "Some of these results are doubtful; see the notes after them.", "values": {"stable_charges": null, "transition_levels": null, "formation_energy_with_fermi_level_at_valence_band_top_eV": null, "formation_energy_with_fermi_level_in_mid_gap_eV": null}, "structure": {"cell": {"a": 4.526, "c": 10.426}, "sites": [["Cd", "3c", 0.5, 0, 0], ["Te", "3d", 0.5, 0, 0.5]], "relaxed_in": "r²SCAN+rVV10", "starting_structure": "a calculated one from the Materials Project"}, "ground_state": {"method": "r²SCAN+rVV10", "program": "our DFT code", "energy_above_hull_meV_per_atom": 72, "magnetic_order": "none"}, "notes_on_the_results": {"notes": ["The band edges are HSE06's, by our DFT code, 0.9 eV apart. Aligned by the mean electrostatic potential, HSE06's valence-band top lies 0.20 eV below r²SCAN+rVV10's, and its conduction-band bottom 0.10 eV above r²SCAN+rVV10's, whose gap is 0.62 eV with the supercell's settings. These values leave out spin–orbit coupling, which narrows the ground state's gap by 0.09 eV. Unless it is said below, a deep level stays put while those edges move, so its depth changes by that edge's shift.", "The defect's levels aren't settled, since at a charge of +1 the whole cell rearranged. Started from the same rearrangement, the perfect supercell gains nothing that matters in PBEsol, so the rearrangement is the defect's own, and reaches too far for this cell.", "The study goes on without counting those runs of the defect, so none of the numbers below is settled. As the Fermi level rises through the gap, the defect's charge goes from 0 to −1. (0/−1) lies 0.05 eV above the valence-band top and 0.87 eV below the conduction-band bottom. At a charge of 0 the hole has a wide orbital made of the band's own states, so that hole's energy is counted from the valence-band top, and moves with it from r²SCAN to HSE06.", "At a charge of −1, it has 4 Cd at 2.75 Å, where Te had 4 Cd at 2.85 Å. At a charge of 0, with one unpaired electron and 37% of the atoms' spin on one Sb and four Te, it has 4 Cd at 2.76 Å, where Te had 4 Cd at 2.85 Å.", "Formation energy, not settled: 0.60 eV with the Fermi level in mid-gap (1.01 eV at the valence-band top and 0.14 eV at the conduction-band bottom), under the conditions of growth that favour the defect most, with chemical potentials, counted from the elements at 0 K, of −0.16 eV for Sb and −0.89 eV for Te, in equilibrium with solid CdSb from the Materials Project.", "At a charge of +1 at least one starting structure didn't settle, or rearranged the whole cell, and is left out.", "These further numbers aren't settled. Another state at a charge of +1 isn't counted, since the whole cell rearranged. If it is counted, then by r²SCAN+rVV10's own states, at +1, 0 and −1, (+1/−1) lies 0.21 eV above the valence-band top.", "The remaining notes are on the crystal's structure and ground state.", "The crystal's relaxation began in space group P3_121 with 6 atoms in the primitive cell, and ended within 0.03 Å of the higher symmetry of space group P6_422.", "The crystal lies 72 meV per atom above another structure of this formula, a measured one (COD 9008840) in space group F-43m."]}, "run_times": {"this_property": ["Our DFT code, r²SCAN single point, 2 runs (6 atoms): 9 s (75 k-points) and 12 s (243 k-points) on 4 vCPUs (AMD EPYC).", "Our DFT code, r²SCAN single point with band energies, 2 runs (6 atoms, 144 k-points): 11 s (bands at 6 k-points) and 19 s (bands at 70 k-points) on 4 vCPUs (AMD EPYC).", "Our DFT code, HSE06 single point with band energies (6 atoms, 72 k-points, bands at 1 k-point): 45 s on 16 vCPUs (AMD EPYC).", "Our DFT code, r²SCAN single point with band energies (6 atoms, 144 k-points, bands at 4 k-points): 11 s on 4 vCPUs (AMD EPYC).", "Our DFT code, r²SCAN DFPT Γ-point phonons, permittivity and Born charges with their ground state (6 atoms, 144 k-points, further k-points of its own for the field's response): 56 s on 16 vCPUs (AMD EPYC).", "pydefect, finite-size charge corrections, 11 runs: 2 to 3 s each on 4 vCPUs (AMD EPYC), summing to 27 s.", "Its runs, timed or not, include those on the perfect crystal, and any on an element, but not those behind its hull of competing phases."]}}